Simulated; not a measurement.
{"formula": "BaNi6Ga12", "space_group": "R-3m", "property": "relaxed structure and formation energy", "method": {"name": "r²SCAN", "program": "dft", "known_error": "On alloys and other crystals with few anions or none in our tests, it missed measured formation enthalpies by 0.05 eV per atom and volumes by 1.5% on average. Its competing phases and elements may have used any of our builds. Put on one zero, their energies agreed within 0.13 meV per atom in nine of ten, but about one magnetic run in fifty ended in another state."}, "notes": ["A learned potential took the relaxation's first steps, and DFT finished it. No distortion of lower symmetry was looked for, except any that an order of spins or orbitals brings, so the crystal may be unstable against one.", "The hull is built from a list of measured and predicted phases of these elements, in the same method. Most of those were relaxed by a learned potential and then loosely by DFT, which in a few left the potential's cell as it was.", "In our tests the cohesive energies of 22 transition metals missed by 0.4 eV per atom on average, and a compound carries its elements' errors in proportion.", "The states at the Fermi level are averaged over about 0.1 eV.", "A label such as Ga1 counts that element's sites, in the structure's order.", "The formation energy is relative to bcc Ba, ferromagnetic fcc Ni and α-Ga.", "Our list of phases has no other structure of this formula, so none was compared."], "values": {"formation_energy_eV_per_atom": -0.353, "energy_above_hull_meV_per_atom": 96, "cohesive_energy_eV_per_atom": 3.72, "band_gap_eV": 0.0, "states_at_fermi_level_per_eV_per_atom": 0.32, "unenhanced_sommerfeld_coefficient_mJ_per_K2_per_mol_of_atoms": 0.75, "density_g_per_cm3": 7.46, "volume_Å3_per_atom": 15.53, "magnetic_order": "none", "dimensions_of_bonding": 3, "is_polar": false, "nearest_neighbours_Å": {"Ni–Ga": 2.37, "Ba–Ga": 3.3}, "neighbours": {"Ba": "18 Ga (6 at 3.30 and 12 at 3.71 Å) and 6 Ni at 3.74 Å", "Ni": "8 Ga (7 at 2.37 to 2.51 and 1 at 2.95 Å), 2 Ni at 3.06 Å and 1 Ba at 3.74 Å", "Ga1": "4 Ni (2 at 2.42 and 2 at 2.51 Å), 7 Ga at 2.61 to 3.18 Å and 2 Ba at 3.71 Å", "Ga2": "4 Ni (1 at 2.37, 2 at 2.42 and 1 at 2.95 Å), 9 Ga at 2.73 to 3.29 Å and 1 Ba at 3.30 Å"}, "lowest_mixture_of_other_formulas": [{"formula": "Ni2Ga3", "space_group": "P-3m1", "share_of_atoms": 0.789, "formation_energy_eV_per_atom": -0.426, "structure_is_from": "the Materials Project"}, {"formula": "BaGa4", "space_group": "I4/mmm", "share_of_atoms": 0.132, "formation_energy_eV_per_atom": -0.509, "structure_is_from": "the Materials Project"}, {"formula": "BaGa2", "space_group": "P6/mmm", "share_of_atoms": 0.079, "formation_energy_eV_per_atom": -0.577, "structure_is_from": "the Materials Project"}], "energy_above_that_mixture_meV_per_atom": 96}, "structure": {"cell": {"a": 10.972, "c": 8.49}, "sites": [["Ba", "3a", 0, 0, 0], ["Ni", "18h", 0.1399, 0.8601, 0.5888], ["Ga", "18g", 0.381, 0, 0.5], ["Ga", "18h", 0.0888, 0.9112, 0.3337]], "relaxed_in": "r²SCAN", "before_relaxation": {"source": "a calculated one from the Alexandria database", "space_group": "R-3m", "cell": {"a": 11.129, "c": 8.595}, "sites": [["Ba", "3a", 0, 0, 0], ["Ni", "18h", 0.1406, 0.8594, 0.5888], ["Ga", "18g", 0.3811, 0, 0.5], ["Ga", "18h", 0.0885, 0.9115, 0.3341]]}}, "notes_on_the_results": {"notes": ["No lower state came from starting with parallel spins."]}, "run_times": {"relaxation_and_ground_state": ["The learned potential PET-OMat, first guess at the structure, which DFT may not use (19 atoms): 8 s on 4 vCPUs (AMD EPYC).", "r²SCAN single point, 2 runs (19 atoms): 9 s (28 k-points, spin-polarised) and 27 s (5×5×5 k-mesh, light settings) on 4 vCPUs.", "r²SCAN single point, 3 runs (19 atoms): from 8 s to 12 s (both of those: 5×5×5 k-mesh, spin-polarised, light settings) on 16 vCPUs (Intel Xeon), summing to 31 s.", "r²SCAN relaxation (19 atoms, 175 k-points, 6 steps): 21 s on 16 vCPUs (Intel Xeon).", "r²SCAN single point with band energies (19 atoms, 180 k-points, bands at 94 k-points): 21 s on 16 vCPUs (Intel Xeon).", "Together these used 22 vCPU-minutes."]}}